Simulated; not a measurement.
{"molecule": "Ge(CH2SiMe3)Cl3", "what": "The cross section and rate for the ionisation of trichloro(trimethylsilylmethyl)germane by electrons, with its polarisability, in the gas", "formula": "C4H11Cl3GeSi", "ligands": {"CH2SiMe3": "trimethylsilylmethyl"}, "about": "Each species is calculated as one molecule in vacuum, in its lowest form found. Molecules are chosen to fill series, and some have never been made.", "series": ["The ions of M(CH2SiMe3)Cl3, in the gas", "The ions of GeCl3X, in the gas"], "method": {"structure": "The lowest form found of the neutral, a singlet, from starts that the learned potential OrbMol-v2 proposed. It was relaxed in ωB97X-D3(BJ), in PySCF.", "cross_section": "The binary-encounter-Bethe (BEB) model of Kim and Rudd (Phys. Rev. A 50, 3954), a formula with no fitted constant, on the binding and kinetic energies of Hartree–Fock orbitals from PySCF 2.15.1. Those are in def2-TZVP. The level with the largest share (94%) of the orbital that ωB97X-D3(BJ)'s ion lacks is moved to ωB97M-V's vertical ionisation energy, as is any that lies above that, and the others keep Hartree–Fock's energies, which are often too deep. The rates depend strongly on those levels, so they're rougher than the peak. It's the total over all the ions that a collision gives, but leaves out excitation followed by autoionisation. Orbitals of like energies are listed together. Atoms beyond Ne have that basis uncontracted, and SBKJC core potentials, after Huo and Kim (Chem. Phys. Lett. 319, 576). Ionisation from those cores is left out.", "on_G₀W₀'s_levels": "The same sum, on ωB97X-D3(BJ)'s orbitals in that basis, with their binding energies from PySCF's G₀W₀ (density-fitted, by analytic continuation), and with no level moved. Each estimates a band of the photoelectron spectrum, without spin–orbit coupling, though beyond about 20 eV a real band often breaks up into satellites. Levels that DFT puts deeper than 40 eV only keep DFT's energies, and are marked so. A level's make-up is Löwdin's, in the free atoms' orbitals.", "dipole_and_polarisability": "ωB97M-V without its VV10 term, in PySCF, with all electrons in x2c-TZVPPall and diffuse functions. The polarisability is the electronic part alone, from the dipole in small static fields."}, "checks_against_measurements": ["On 13 measured peak cross sections of main-group molecules (etchants, CO2 and halides of Si, Ga, Ge and Sn), BEB on Hartree–Fock's levels is off by a mean of 1.54 Å² (20.6%), and it misses the limits that were set beforehand (20% in values, 50% in their differences, and 85% of those with the right sign). Its mean signed error is -9.8%, and its largest is 3.71 Å². Its differences between related molecules are 38% off, and 10 of the 11 that are clearly not zero have the right sign. On those 13, BEB on G₀W₀'s levels is off by 22.7%, and misses the limits too. On 7 more (alcohols, oxides of nitrogen and C2H2), which are too few to judge, the two are off by 12.5% and 20.6%, or 16.1% and 19.5% with a rough value for SiMe4.", "The rates, and the cross sections away from the peak, aren't checked.", "On 240 measured photoelectron bands up to 20 eV, of 50 small closed-shell molecules with no metal (matched in order), G₀W₀ is off by a mean of 0.24 eV (1.6%) and at most 1.0 eV, which passes the limit of 3% that was set beforehand. On 58 measured first bands of closed shells, many with heavy atoms, G₀W₀ is off by a mean of 0.15 eV (1.3%) and at most 0.5 eV, which passes the limit of 3% that was set beforehand. Radicals' aren't checked.", "On 16 measured polarisabilities (of hydrides, halides, three metallocenes and OsO4), ωB97M-V is off by a mean of 0.31 Å³ (3.6%), which passes the limit of 6% that was set beforehand, as do its trends. It had no case like this one, so this counts as unchecked."], "vertical_ionisation_energy_eV": {"ωB97M-V": 10.54, "PBE0-D3(BJ)": 10.1, "r²SCAN-D4": 9.78, "B2GP-PLYP-D3(BJ)": 10.46}, "Hartree–Fock_orbitals_[binding_eV,kinetic_eV,electrons]": [[11.6, 28.6, 2, "moved to the ionisation energy"], [12.1, 28.6, 4], [12.5, 24.5, 6], [12.9, 25.9, 2], [13.2, 23.0, 4], [14.6, 24.5, 6], [14.9, 23.8, 4], [15.2, 24.0, 2], [15.6, 23.5, 4], [16.0, 22.0, 2], [16.6, 23.0, 2], [17.6, 20.7, 2], [19.2, 17.9, 2], [25.5, 32.5, 6], [27.1, 27.0, 2], [29.5, 14.7, 4], [30.7, 12.5, 2], [305.2, 435.9, 8]], "BEB_cross_section_Å²": {"12 eV": 0.183, "15 eV": 2.28, "20 eV": 8.45, "30 eV": 17.1, "50 eV": 24.2, "70 eV": 25.5, "100 eV": 24.6, "200 eV": 19.1, "500 eV": 11.0, "1000 eV": 6.6}, "its_peak": {"eV": 72, "Å²": 25.5}, "BEB_rate_coefficient_for_Maxwellian_electrons_m³_per_s": {"kT = 2 eV": {"value": 3.3e-16, "with_the_methods'_highest_and_lowest_ionisation_energies": [3.3e-16, 3.9e-16]}, "kT = 3 eV": {"value": 3.6e-15, "with_the_methods'_highest_and_lowest_ionisation_energies": [3.6e-15, 3.9e-15]}, "kT = 5 eV": {"value": 2.8e-14, "with_the_methods'_highest_and_lowest_ionisation_energies": [2.8e-14, 3e-14]}, "kT = 10 eV": {"value": 1.7e-13, "with_the_methods'_highest_and_lowest_ionisation_energies": [1.7e-13, 1.7e-13]}}, "on_G₀W₀'s_levels": {"G₀W₀_levels_[binding_eV,kinetic_eV,electrons,make-up]": [[10.9, 29.3, 2, "54% C 2p, 26% Cl 3p"], [11.3, 29.1, 4, "62% C 2p"], [11.7, 24.8, 6, "94% Cl 3p"], [12.1, 26.1, 2, "59% Cl 3p, 27% C 2p"], [12.3, 23.2, 4, "88% Cl 3p"], [13.6, 25.9, 4, "46% C 2p, 29% H 1s"], [13.8, 26.0, 2, "43% C 2p, 29% H 1s"], [14.0, 23.3, 4, "45% Cl 3p, 26% C 2p"], [14.3, 24.0, 2, "47% C 2p, 26% H 1s"], [14.6, 23.5, 4, "54% C 2p, 30% H 1s"], [14.9, 21.7, 2, "49% C 2p, 23% H 1s"], [15.4, 23.0, 2, "53% C 2p, 28% H 1s"], [16.1, 21.0, 2, "57% C 2p"], [17.7, 18.3, 2, "37% Cl 3p, 25% Ge 4s"], [22.4, 33.2, 6, "50% C 2s, 34% H 1s"], [23.5, 27.0, 2, "47% C 2s, 26% H 1s"], [24.8, 14.8, 4, "87% Cl 3s"], [26.1, 12.3, 2, "72% Cl 3s"], [279.3, 435.5, 8, "99% C 1s", "DFT's"]], "BEB_cross_section_Å²": {"12 eV": 0.371, "15 eV": 3.58, "20 eV": 10.8, "30 eV": 20.5, "50 eV": 27.8, "70 eV": 28.9, "100 eV": 27.6, "200 eV": 21.1, "500 eV": 12.1, "1000 eV": 7.21}, "its_peak": {"eV": 68, "Å²": 28.9}, "BEB_rate_coefficient_for_Maxwellian_electrons_m³_per_s": {"kT = 2 eV": 4.9e-16, "kT = 3 eV": 4.9e-15, "kT = 5 eV": 3.6e-14, "kT = 10 eV": 2e-13}, "agreement": "Its first level, at 10.87 eV, is 3% above ωB97M-V's vertical ionisation energy. Its peak is 13% above that on Hartree–Fock's levels, and its rate at kT = 3 eV is 38% above theirs."}, "in_ωB97M-V": {"dipole_moment_D": 3.33, "mean_polarisability_Å³": 21.5}, "atoms_in_ωB97X-D3(BJ)_Å": "Ge 0.000 0.000 0.000; C 4.631 0.893 0.626; Si 3.016 0.105 1.146; C 2.724 0.394 2.968; C 3.043 -1.723 0.760; C 1.643 0.959 0.161; H 4.827 0.730 -0.446; H 4.623 1.980 0.808; H 5.474 0.464 1.191; H 1.766 -0.036 3.297; H 2.714 1.471 3.201; H 3.527 -0.070 3.562; H 3.163 -1.906 -0.319; H 3.888 -2.202 1.281; H 2.120 -2.225 1.087; H 1.977 1.139 -0.874; H 1.408 1.936 0.611; Cl 0.141 -1.549 -1.458; Cl -1.610 1.264 -0.602; Cl -0.626 -0.933 1.815", "run_times": ["ωB97X-D3(BJ) relaxations of a neutral species, with its vibrations, and its single points in four functionals and with spin–orbit coupling, and its ions at that structure, its Hartree–Fock orbitals and its dipole in small fields, in PySCF (20 atoms): 2,228 s on 8 vCPUs (AMD EPYC).", "ωB97X-D3(BJ) single points of a neutral and its cation, with the neutral's Hartree–Fock orbitals and G0W0 levels, in PySCF (20 atoms): 331 s on 8 vCPUs (AMD EPYC)."]}